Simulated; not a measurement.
{"material": "amorphous In₀.₆Ta₀.₄O₁.₉ on GaP", "family": "amorphous insulators on silicon, germanium and other cubic channels", "design": {"channel": "GaP", "host": "In", "guest": "Ta", "share": 0.4, "nitrogen": 0}, "what": "one cell of amorphous In₀.₆Ta₀.₄O₁.₉", "formula": "In23Ta15O72", "method": "Quenched from the melt with the learned potential PET-MAD, which also gave the vibrations, and relaxed with its cell in r²SCAN (our DFT code). The gap with vibrations is from one snapshot, so its difference from the gap at rest is noisy. A gap is at Γ. It passes over one filled level for every 20 anions, and up to as many empty ones that are spread over fewer than ten atoms. The optical permittivity is from r²SCAN in VASP.", "check_against_measurements": {"summary": "This method failed its check, against internal photoemission from one group on 12 channels and photoemission from seven groups on silicon. Between channels, a change in the insulator's conduction edge over the channel's valence edge was 0.68 eV off (root mean square), where 0.5 was allowed and predicting no change gives 0.70. A change of insulator was 0.69 eV off for electrons, against 0.64, and 0.87 for holes, against 0.92. Without silica, both were about twice as far off as predicting no change. Against internal photoemission, the conduction edges of insulators other than silica lay 0.5 eV too low on silicon, on average, and 0.5 eV too high on germanium. Barriers for holes were 0.7 eV too high on average, and Al₂O₃'s and HfO₂'s on silicon 0.9 to 2.3 eV too high. Nine of the alloy channels weren't compared, SiGe among them. The channel's gap, which the barrier for electrons subtracts, is unchecked, as are the density, the permittivity and the bonds.", "properties": {}}, "caveats": ["By our own rule, a cell is partly crystallised if its cations' strongest Bragg peak is over half a perfect crystal's. Glassy ones have 0.15 to 0.4 of it, and some lie between.", "The hybrid's gaps of these glasses can miss those of real films by about 2 eV either way. Silica's is 9.9 eV against a measured 8.9 (Afanas'ev and Stesmans, 2000)."], "quench_ps": 14.7, "partly_crystallised": false, "density_g_cm3": 7.283, "optical_permittivity_zz": 4.219, "gap_ev": {"r2scan": 2.772, "hse06": 3.824, "dielectric_dependent_pbe0": 4.444, "dielectric_dependent_pbe0_with_vibrations": 4.297}, "cations": {"In": {"anions_around": 5.652, "median_bond_angstrom": 2.154}, "Ta": {"anions_around": 6.133, "median_bond_angstrom": 2.009}}, "largest_force_left_ev_angstrom": 0.052, "structure_from_learned_potential": {"lattice_angstrom": [[11.466, 0.0, 0.0], [0.0, 11.466, 0.0], [0.0, 0.0, 11.466]], "sites_fractional": [["In", 0.2895, 0.2507, 0.5509], ["O", 0.3608, 0.8982, 0.85], ["O", 0.8437, 0.614, 0.6753], ["Ta", 0.8383, 0.5543, 0.524], ["O", 0.7907, 0.9579, 0.2318], ["Ta", 0.7743, 0.9782, 0.5757], ["O", 0.472, 0.2259, 0.5697], ["O", 0.4573, 0.57, 0.9122], ["O", 0.6329, 0.061, 0.1117], ["O", 0.4556, 0.9999, 0.6758], ["O", 0.9344, 0.7573, 0.8509], ["O", 0.171, 0.7657, 0.3426], ["O", 0.5412, 0.5287, 0.6543], ["Ta", 0.2889, 0.253, 0.9112], ["O", 0.2607, 0.4011, 0.9921], ["In", 0.591, 0.7574, 0.3995], ["O", 0.2337, 0.9833, 0.4175], ["Ta", 0.0235, 0.2833, 0.8476], ["O", 0.7503, 0.3872, 0.2062], ["O", 0.9286, 0.0256, 0.5929], ["Ta", 0.0997, 0.6636, 0.4394], ["O", 0.5756, 0.7806, 0.7872], ["O", 0.4865, 0.6057, 0.3778], ["Ta", 0.0299, 0.393, 0.3706], ["O", 0.5048, 0.9862, 0.4128], ["In", 0.3441, 0.9642, 0.0262], ["O", 0.7428, 0.561, 0.8807], ["In", 0.5497, 0.1998, 0.0211], ["O", 0.5002, 0.1382, 0.2586], ["Ta", 0.1772, 0.7451, 0.705], ["O", 0.0453, 0.3664, 0.2078], ["O", 0.1205, 0.918, 0.7481], ["O", 0.2111, 0.0796, 0.8824], ["In", 0.9415, 0.5615, 0.8365], ["In", 0.764, 0.3053, 0.3836], ["O", 0.0201, 0.5171, 0.522], ["In", 0.5941, 0.4742, 0.8219], ["In", 0.0926, 0.9636, 0.5276], ["O", 0.3175, 0.2055, 0.3725], ["O", 0.3265, 0.4409, 0.2003], ["O", 0.1091, 0.5975, 0.7415], ["O", 0.8789, 0.4629, 0.3713], ["In", 0.079, 0.0681, 0.0255], ["O", 0.5825, 0.372, 0.38], ["O", 0.93, 0.6865, 0.4248], ["Ta", 0.4548, 0.8308, 0.6961], ["In", 0.6002, 0.7454, 0.107], ["O", 0.5716, 0.8664, 0.2465], ["O", 0.0807, 0.0765, 0.2025], ["O", 0.2871, 0.8714, 0.6376], ["In", 0.6305, 0.5262, 0.2797], ["In", 0.1316, 0.9059, 0.2411], ["O", 0.1816, 0.3052, 0.7789], ["In", 0.9216, 0.0875, 0.2893], ["O", 0.5789, 0.1015, 0.8684], ["O", 0.7602, 0.3989, 0.5462], ["In", 0.1428, 0.4485, 0.6413], ["O", 0.5383, 0.5719, 0.1235], ["O", 0.23, 0.6467, 0.5545], ["O", 0.784, 0.8904, 0.7125], ["O", 0.1289, 0.3249, 0.49], ["Ta", 0.3504, 0.7025, 0.9276], ["In", 0.577, 0.3773, 0.568], ["O", 0.7064, 0.6219, 0.4642], ["O", 0.17, 0.9042, 0.053], ["O", 0.7015, 0.297, 0.9799], ["O", 0.1925, 0.7442, 0.8834], ["O", 0.986, 0.939, 0.3773], ["Ta", 0.3657, 0.044, 0.3478], ["In", 0.4312, 0.3146, 0.2868], ["O", 0.3513, 0.6942, 0.745], ["O", 0.9871, 0.8035, 0.1706], ["O", 0.7281, 0.8815, 0.4519], ["O", 0.9352, 0.2434, 0.3765], ["O", 0.0682, 0.7851, 0.579], ["In", 0.7474, 0.7369, 0.8258], ["O", 0.9399, 0.9658, 0.967], ["In", 0.8615, 0.798, 0.2999], ["In", 0.7815, 0.9772, 0.0495], ["O", 0.4913, 0.7676, 0.5525], ["In", 0.1473, 0.4914, 0.1225], ["O", 0.3318, 0.9704, 0.2086], ["In", 0.4053, 0.5876, 0.5423], ["O", 0.2023, 0.0996, 0.6171], ["O", 0.1228, 0.5387, 0.3248], ["O", 0.6058, 0.3071, 0.7421], ["O", 0.2925, 0.6111, 0.0514], ["Ta", 0.6232, 0.0245, 0.2826], ["O", 0.1216, 0.2413, 0.9838], ["O", 0.514, 0.3455, 0.1292], ["Ta", 0.416, 0.4648, 0.0555], ["O", 0.9807, 0.4029, 0.742], ["O", 0.3188, 0.4277, 0.5899], ["O", 0.672, 0.0924, 0.6262], ["O", 0.7295, 0.1209, 0.3759], ["Ta", 0.2778, 0.0176, 0.7419], ["O", 0.8621, 0.163, 0.1153], ["O", 0.96, 0.1432, 0.8098], ["In", 0.9482, 0.9511, 0.7862], ["O", 0.7183, 0.818, 0.9932], ["O", 0.4373, 0.8002, 0.0306], ["In", 0.0408, 0.7658, 0.0038], ["O", 0.9302, 0.369, 0.962], ["O", 0.3677, 0.1473, 0.0234], ["O", 0.7137, 0.6898, 0.2472], ["Ta", 0.8235, 0.3155, 0.0773], ["O", 0.033, 0.5817, 0.0057], ["O", 0.4471, 0.3421, 0.9212], ["Ta", 0.5429, 0.1535, 0.7207], ["O", 0.3704, 0.1729, 0.7727]]}, "structure_after_r2scan": {"lattice_angstrom": [[11.151, -0.154, -0.31], [-0.154, 11.498, 0.123], [-0.31, 0.123, 11.583]], "sites_fractional": [["In", 0.2894, 0.2502, 0.5481], ["O", 0.36, 0.9012, 0.8581], ["O", 0.856, 0.608, 0.6646], ["Ta", 0.8429, 0.5517, 0.5188], ["O", 0.791, 0.9702, 0.2211], ["Ta", 0.7657, 0.9891, 0.5577], ["O", 0.4767, 0.2242, 0.5842], ["O", 0.4601, 0.5699, 0.9191], ["O", 0.6124, 0.0623, 0.1189], ["O", 0.4706, 0.9985, 0.6891], ["O", 0.9324, 0.7677, 0.8435], ["O", 0.1837, 0.7613, 0.3374], ["O", 0.5485, 0.521, 0.669], ["Ta", 0.2866, 0.2516, 0.9079], ["O", 0.2554, 0.3987, 0.9843], ["In", 0.5795, 0.76, 0.4074], ["O", 0.2393, 0.976, 0.4224], ["Ta", 0.0102, 0.2816, 0.8401], ["O", 0.7378, 0.3694, 0.2134], ["O", 0.9271, 0.021, 0.5841], ["Ta", 0.1069, 0.6626, 0.4329], ["O", 0.5553, 0.7729, 0.8236], ["O", 0.4747, 0.6079, 0.386], ["Ta", 0.0215, 0.3978, 0.3623], ["O", 0.5111, 0.9636, 0.4203], ["In", 0.3558, 0.9643, 0.0361], ["O", 0.7509, 0.5751, 0.8763], ["In", 0.5592, 0.2137, 0.0223], ["O", 0.5129, 0.1369, 0.2867], ["Ta", 0.175, 0.7434, 0.7053], ["O", 0.9978, 0.3837, 0.1828], ["O", 0.1153, 0.9162, 0.7361], ["O", 0.2039, 0.0797, 0.8742], ["In", 0.9375, 0.5597, 0.8314], ["In", 0.753, 0.2923, 0.3871], ["O", 0.0261, 0.5107, 0.5109], ["In", 0.6028, 0.4639, 0.843], ["In", 0.0944, 0.961, 0.5276], ["O", 0.3178, 0.1998, 0.3773], ["O", 0.3135, 0.4376, 0.1958], ["O", 0.1072, 0.5949, 0.7373], ["O", 0.8679, 0.4602, 0.368], ["In", 0.079, 0.0628, 0.0182], ["O", 0.5759, 0.3739, 0.3894], ["O", 0.9333, 0.6818, 0.415], ["Ta", 0.459, 0.8314, 0.7022], ["In", 0.6065, 0.7427, 0.1096], ["O", 0.5719, 0.8602, 0.247], ["O", 0.0898, 0.079, 0.1936], ["O", 0.2919, 0.8722, 0.6431], ["In", 0.6337, 0.5284, 0.2928], ["In", 0.1388, 0.9063, 0.2399], ["O", 0.1777, 0.2994, 0.7738], ["In", 0.9327, 0.0893, 0.2757], ["O", 0.619, 0.1044, 0.8856], ["O", 0.7694, 0.3914, 0.5455], ["In", 0.1422, 0.4451, 0.6437], ["O", 0.5361, 0.5683, 0.1354], ["O", 0.2347, 0.6439, 0.556], ["O", 0.7653, 0.8907, 0.6953], ["O", 0.1255, 0.3229, 0.4753], ["Ta", 0.3564, 0.7055, 0.9274], ["In", 0.587, 0.3768, 0.5797], ["O", 0.702, 0.6152, 0.4572], ["O", 0.1732, 0.9053, 0.051], ["O", 0.6959, 0.3451, 0.9879], ["O", 0.1913, 0.7449, 0.881], ["O", 0.9933, 0.9398, 0.3682], ["Ta", 0.3734, 0.04, 0.3574], ["In", 0.4236, 0.3133, 0.2881], ["O", 0.3481, 0.6939, 0.7487], ["O", 0.99, 0.8046, 0.1661], ["O", 0.7306, 0.8795, 0.437], ["O", 0.9288, 0.2437, 0.3559], ["O", 0.0732, 0.78, 0.5653], ["In", 0.741, 0.7524, 0.8362], ["O", 0.9239, 0.9764, 0.9579], ["In", 0.8639, 0.8038, 0.2921], ["In", 0.7574, 0.0041, 0.027], ["O", 0.5108, 0.7614, 0.5737], ["In", 0.142, 0.4918, 0.1147], ["O", 0.3347, 0.973, 0.2163], ["In", 0.4115, 0.5825, 0.5537], ["O", 0.2085, 0.0973, 0.6144], ["O", 0.1166, 0.5356, 0.3128], ["O", 0.6231, 0.3053, 0.7538], ["O", 0.293, 0.6094, 0.0464], ["Ta", 0.6301, 0.0131, 0.286], ["O", 0.118, 0.2357, 0.9759], ["O", 0.4994, 0.3395, 0.1332], ["Ta", 0.4121, 0.4655, 0.0547], ["O", 0.9772, 0.4019, 0.7307], ["O", 0.3179, 0.4229, 0.5961], ["O", 0.682, 0.103, 0.6355], ["O", 0.7338, 0.1029, 0.4055], ["Ta", 0.2821, 0.0178, 0.7481], ["O", 0.8491, 0.1732, 0.1031], ["O", 0.9405, 0.145, 0.794], ["In", 0.9402, 0.9552, 0.7786], ["O", 0.719, 0.829, 0.999], ["O", 0.4384, 0.8007, 0.0413], ["In", 0.0386, 0.7689, 0.0017], ["O", 0.9243, 0.3677, 0.9479], ["O", 0.3701, 0.1466, 0.0226], ["O", 0.7253, 0.685, 0.2411], ["Ta", 0.8358, 0.3325, 0.0901], ["O", 0.027, 0.5861, 0.0], ["O", 0.4477, 0.3461, 0.9201], ["Ta", 0.56, 0.1523, 0.7327], ["O", 0.383, 0.1655, 0.785]]}, "run_times": ["r²SCAN and HSE06 on the channel's crystal in our DFT code (8 atoms): 15 s on 16 vCPUs (AMD EPYC).", "melt, quench and vibrations of the glass with PET-MAD, 6 runs (110 atoms): 919 to 1,064 s each on 4 vCPUs (Intel Xeon).", "r²SCAN relaxation of the glass in our DFT code, 6 runs (110 atoms): 269 to 684 s each on 16 vCPUs (AMD EPYC, Intel Xeon).", "levels of the glass in our DFT code, once with HSE06 and twice with dielectric-dependent PBE0, 6 runs (110 atoms): 486 to 1,222 s each on 16 vCPUs (Intel Xeon).", "melt and quench of the insulator on the channel with PET-MAD, 10 runs (222 atoms): 663 to 2,056 s each on 16 vCPUs (AMD EPYC, Intel Xeon).", "r²SCAN relaxation of the stack in our DFT code, 10 runs (222 atoms): 133 to 417 s each on 16 vCPUs (AMD EPYC, Intel Xeon)."]}